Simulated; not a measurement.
{"material": "AlN with Mg on 8.33% of the cation sites and Sn on 8.33% of the cation sites, stress-free", "series": ["AlN with 4 Mg on cation sites and 4 X on cation sites, in a cell of 48 formula units, stress-free: the element X changes", "AlN with 4 X on cation sites and 4 Sn on cation sites, in a cell of 48 formula units, stress-free: the element X changes", "AlN with n Mg on cation sites and n Sn on cation sites, in a cell of 48 formula units, stress-free: the number n changes"], "method": "Plane-wave PAW DFT in our DFT code, with static nuclei, in a neutral periodic cell of 48 formula units, Al40Mg4Sn4N48. Structures were searched with the learned potential PET-MAD, which also proposed the steps, and relaxed on r²SCAN+rVV10's forces at the k-point (¼, ¼, ¼). Values in r²SCAN, PBEsol and LDA are each relaxed again in that functional, on its own lattice, and HSE06's are single points on the r²SCAN+rVV10 structures. Energies, gaps and charges are taken on four k-points that include Γ, after a search for lower electronic states, which also tries spin in the main method, and in the others if the gap is narrow. A gap is between the last filled and the first empty level there, a defect's included. The smooth cutoff is centred at 570 eV, or 510 eV in HSE06. The cell's size and c/a are free, and it keeps its hexagonal shape. The cations are in one fixed quasi-random arrangement. Coordinations are Hoppe's effective ones, with their weighted bond lengths. The dopants' and vacancies' sites aren't searched again in the reversed state, so it can differ in energy. Uniform reversal is a climbing elastic band on which the columns of atoms along c are held in step. The atoms are otherwise free. A barrier is its top over the starting state. That top wasn't tested for a second unstable direction, so a lower way may lie beside it. The polarisation is half the charge that a reversal moves along c, by Berry phases. Those phases, and the images' and the reversed state's energies, are at (¼, ¼, ¼). The steepest slope is the field along c at which the band's own path would run downhill throughout. Nothing is relaxed in a field, so it only estimates the intrinsic coercive field. Real films switch by nuclei and moving walls, at lower fields. The free path holds no atoms, and its barrier depends on the cell's size. It was searched with PET-MAD, on which its way between the saddles rests. The other methods have only the saddle that is highest in the main one.", "known_errors": ["The checks against measurements give mean differences, for r²SCAN+rVV10 unless another method is named. Our marks were set beforehand. A value's is in brackets, and changes between compositions or stresses have to be within 50% of their size, with 80% going the right way.", "The polarisation, against the remanent one of AlScN, AlBN, AlYN, AlGdN, GaScN and ZnMgO films: 7% off on 15 values (mark 10%); the changes are 37% off; 6 of 6 go the right way. This met our marks.", "The steepest slope of a uniform reversal's energy against its polarisation, in stress-free cells, against alloy films' coercive fields: 4.0 times as large on 9 values (mark 50%). This missed our marks. In clamped AlScN it's 6 times. Films switch by nuclei and moving walls.", "That slope's relative changes, against those of coercive fields: the changes are 39% off; 12 of 14 go the right way. This met our marks.", "Barriers have no measured values. Other dopants weren't checked, nor the effects of vacancies.", "VASP's r²SCAN+rVV10 differs by 1% on 6 barriers (of 228 meV per formula unit on average).", "In undoped crystals, on 24 barriers (of 409 meV per formula unit on average), the differences from the RPA are 3% for r²SCAN+rVV10, 4% for r²SCAN, 8% for PBEsol, 4% for LDA and 2% for HSE06.", "The free path is searched twice, the second time harder, and the lower sound one is kept. ", "Our DFT code warns that the Berry phases' mesh is coarse, but 2×2×4 k-points changed 7 polarisations by 0.2% at most.", "Another quasi-random arrangement of the dopants changed 12 uniform barriers by 4% on average, and 19 meV per formula unit at most."], "starting_state": {"r²SCAN+rVV10": {"a_A": 3.157, "c_A": 5.045, "c_over_a": 1.598, "mean_u": 0.3826, "least_and_most_buckling_of_a_column_A": [0.42, 0.66], "volume_per_cation_site_A3": 21.77, "by_element": {"Al": {"coordination": 4.0, "bond_A": 1.895, "bader_charge_e": 2.5}, "Mg": {"coordination": 4.0, "bond_A": 2.046, "bader_charge_e": 1.69}, "Sn": {"coordination": 4.0, "bond_A": 2.043, "bader_charge_e": 2.04}, "N": {"coordination": 3.9, "bond_A": 1.913, "bader_charge_e": -2.39}}}, "gap_eV": {"r²SCAN+rVV10": 2.88, "HSE06": 3.73}}, "uniform_reversal": {"by the layered hexagonal structure": {"motion": "Each buckled layer flattens, and buckles the other way.", "barrier_meV_per_formula_unit": {"r²SCAN+rVV10": 216.4, "r²SCAN": 226.1, "PBEsol": 188.7, "LDA": 187.4, "HSE06": 216.4}, "polarisation_uC_per_cm2": {"r²SCAN+rVV10": 129.9, "r²SCAN": 129.6, "PBEsol": 128.9, "LDA": 131.0}, "steepest_slope_as_a_field_there_and_back_MV_per_cm": {"r²SCAN+rVV10": [27.5, 26.8], "r²SCAN": [28.7, 27.9], "PBEsol": [24.0, 23.5], "LDA": [24.7, 23.8]}, "reversed_state's_energy_meV_per_formula_unit": {"r²SCAN+rVV10": 1.5, "r²SCAN": 1.5, "PBEsol": 1.7, "LDA": 1.6}, "r²SCAN+rVV10": {"anions'_mean_travel_against_the_cations_A": 1.184, "effective_charge_of_an_anion_over_that_travel_e": -2.98, "images": {"charge_switched_uC_per_cm2": [0.0, 8.4, 19.7, 36.3, 59.7, 90.9, 130.9, 169.7, 200.2, 223.2, 239.7, 251.1, 259.7], "energy_meV_per_formula_unit": [0.0, 16.7, 57.6, 116.5, 175.7, 211.7, 216.6, 211.2, 173.9, 115.1, 57.7, 17.8, 1.5], "largest_force_left_eV_per_A": 0.03}}, "top": {"r²SCAN+rVV10": {"a_A": 3.339, "c_A": 4.245, "c_over_a": 1.271, "mean_u": 0.5009, "least_and_most_buckling_of_a_column_A": [-0.01, 0.0], "volume_per_cation_site_A3": 20.49, "by_element": {"Al": {"coordination": 4.5, "bond_A": 1.949, "bader_charge_e": 2.52}, "Mg": {"coordination": 4.8, "bond_A": 2.082, "bader_charge_e": 1.71}, "Sn": {"coordination": 4.8, "bond_A": 2.07, "bader_charge_e": 2.19}, "N": {"coordination": 4.5, "bond_A": 1.967, "bader_charge_e": -2.43}}}, "gap_eV": {"r²SCAN+rVV10": 2.58, "HSE06": 3.38}}}}, "lowest_free_path_found": {"search": "PET-MAD relaxed 10 paths, towards 1 reversed state. The one that was kept, by its r²SCAN+rVV10 top, began as the route by the layered hexagonal structure, taken by single columns. It has 19 high summits in PET-MAD, of which r²SCAN+rVV10 refined 2.", "barrier_meV_per_formula_unit": {"r²SCAN+rVV10": 86.6, "r²SCAN": 83.2, "PBEsol": 84.1, "LDA": 87.3, "HSE06": 83.4}, "r²SCAN+rVV10": {"barrier_eV_per_cell": 4.16, "barrier_over_the_lowest_uniform_one": 0.4, "columns_at_the_top": {"under a fifth of the way": 8, "on their way": 1, "over four fifths of the way": 15}}, "top": {"r²SCAN+rVV10": {"a_A": 3.171, "c_A": 5.091, "c_over_a": 1.606, "mean_u": 0.5372, "least_and_most_buckling_of_a_column_A": [-0.66, 0.69], "volume_per_cation_site_A3": 22.16, "by_element": {"Al": {"coordination": 3.9, "bond_A": 1.89, "bader_charge_e": 2.5}, "Mg": {"coordination": 3.9, "bond_A": 2.048, "bader_charge_e": 1.7}, "Sn": {"coordination": 4.0, "bond_A": 2.041, "bader_charge_e": 2.05}, "N": {"coordination": 3.8, "bond_A": 1.908, "bader_charge_e": -2.39}}}, "gap_eV": {"r²SCAN+rVV10": 2.58, "HSE06": 3.4}}}, "changes": {"from": "AlN, stress-free", "the barrier to uniform reversal by the layered hexagonal structure, in meV per formula unit": {"r²SCAN+rVV10": -9.8, "r²SCAN": -8.7, "PBEsol": -5.8, "LDA": -6.7, "HSE06": -7.2, "methods_agree_on_the_sign": "yes"}, "the barrier on the lowest free path found, in meV per formula unit": {"r²SCAN+rVV10": -8.4, "r²SCAN": -8.2, "PBEsol": -8.4, "LDA": -8.7, "HSE06": -8.6, "methods_agree_on_the_sign": "yes"}, "the polarisation that reverses by the layered hexagonal structure, in μC/cm²": {"r²SCAN+rVV10": -5.1, "r²SCAN": -5.1, "PBEsol": -4.9, "LDA": -5.0, "methods_agree_on_the_sign": "yes"}}, "r²SCAN+rVV10_structure_at_the_top_by_the_layered_hexagonal_structure": {"cell_A": [[10.016, 0.0, 0.0], [0.0, 11.565, 0.0], [0.0, 0.0, 8.49]], "fractional_positions": {"Al": "0.0017 0.9994 0.9691; 0.1664 0.2450 0.9701; 0.0015 0.1632 0.2196; 0.1638 0.4102 0.2113; 0.9973 0.9997 0.4717; 0.1638 0.2464 0.4708; 0.0006 0.1649 0.7213; 0.1604 0.4089 0.7301; 0.0031 0.5026 0.9607; 0.1611 0.7569 0.9555; 0.0017 0.6695 0.2197; 0.1652 0.9227 0.2246; 0.0002 0.5021 0.4809; 0.1580 0.7566 0.4848; 0.9991 0.6676 0.7214; 0.1645 0.9228 0.7160; 0.3308 0.0004 0.9693; 0.4992 0.2464 0.9642; 0.3330 0.1665 0.2233; 0.5005 0.4069 0.2129; 0.5024 0.2444 0.4759; 0.3322 0.1645 0.7169; 0.3331 0.4953 0.9593; 0.4987 0.7562 0.9501; 0.4993 0.9259 0.2201; 0.5040 0.7583 0.4908; 0.5013 0.9243 0.7208; 0.8337 0.2455 0.9607; 0.6647 0.1630 0.2153; 0.6697 0.9992 0.4718; 0.8327 0.2433 0.4804; 0.6657 0.1627 0.7255; 0.8366 0.4150 0.7215; 0.6645 0.4988 0.9519; 0.8401 0.7530 0.9601; 0.8354 0.9216 0.2157; 0.6686 0.4992 0.4894; 0.8388 0.7550 0.4811; 0.6719 0.6702 0.7212; 0.8342 0.9205 0.7253", "Mg": "0.3329 0.0015 0.4708; 0.5028 0.4083 0.7261; 0.3297 0.6699 0.7225; 0.6672 0.9992 0.9698", "Sn": "0.3283 0.6700 0.2158; 0.3332 0.4937 0.4834; 0.8370 0.4124 0.2200; 0.6695 0.6709 0.2201", "N": "0.9996 0.0023 0.2205; 0.1629 0.2483 0.2184; 0.9991 0.1656 0.4723; 0.1532 0.4104 0.4693; 0.9985 0.0029 0.7212; 0.1638 0.2472 0.7233; 0.9989 0.1660 0.9696; 0.1634 0.4140 0.9723; 0.0096 0.5062 0.2201; 0.1546 0.7579 0.2199; 0.9992 0.6647 0.4741; 0.1552 0.9152 0.4705; 0.0003 0.4996 0.7226; 0.1539 0.7580 0.7215; 0.0003 0.6653 0.9678; 0.1646 0.9188 0.9713; 0.3313 0.0021 0.2141; 0.5008 0.2455 0.2200; 0.3313 0.1794 0.4689; 0.5127 0.4111 0.4632; 0.3304 0.0010 0.7275; 0.5000 0.2360 0.7212; 0.3316 0.1684 0.9726; 0.5007 0.4162 0.9769; 0.3316 0.4889 0.2161; 0.5001 0.7616 0.2214; 0.3320 0.6756 0.4707; 0.5093 0.9158 0.4728; 0.3204 0.4912 0.7273; 0.5112 0.7548 0.7205; 0.3315 0.6660 0.9702; 0.4902 0.9143 0.9689; 0.6690 0.9997 0.2273; 0.8349 0.2390 0.2225; 0.6688 0.1664 0.4706; 0.8353 0.4158 0.4771; 0.6709 0.0006 0.7145; 0.8345 0.2501 0.7198; 0.6683 0.1764 0.9709; 0.8360 0.4167 0.9651; 0.6597 0.4961 0.2202; 0.8449 0.7555 0.2227; 0.6696 0.6662 0.4766; 0.8356 0.9165 0.4713; 0.6781 0.5050 0.7221; 0.8357 0.7516 0.7197; 0.6691 0.6678 0.9650; 0.8447 0.9118 0.9704"}}, "run_times": ["one route's r²SCAN+rVV10 relaxations and elastic bands in our DFT code, with starts and steps from PET-MAD (96 atoms): 693 s on 8 vCPUs (AMD EPYC 9755).", "a search for paths with PET-MAD, and its r²SCAN+rVV10 saddles in our DFT code, 2 runs (96 atoms): 2,321 to 6,910 s each on 16 vCPUs (AMD EPYC 9755).", "r²SCAN+rVV10 single points in our DFT code, with a search for lower electronic states and Bader charges (96 atoms): 510 s on 8 vCPUs (AMD EPYC 9755).", "the phases, bands and saddle relaxed again in r²SCAN, in our DFT code, with steps from PET-MAD (96 atoms): 496 s on 8 vCPUs (AMD EPYC 9755).", "r²SCAN single points in our DFT code, with a search for lower electronic states (96 atoms): 152 s on 8 vCPUs (AMD EPYC 9755).", "the phases, bands and saddle relaxed again in PBEsol, in our DFT code, with steps from PET-MAD (96 atoms): 601 s on 8 vCPUs (AMD EPYC 9755).", "PBEsol single points in our DFT code, with a search for lower electronic states (96 atoms): 66 s on 8 vCPUs (AMD EPYC 9755).", "the phases, bands and saddle relaxed again in LDA, in our DFT code, with steps from PET-MAD (96 atoms): 358 s on 8 vCPUs (AMD EPYC 9755).", "LDA single points in our DFT code, with a search for lower electronic states (96 atoms): 60 s on 8 vCPUs (AMD EPYC 9755).", "HSE06 single points in our DFT code, with a search for lower electronic states (96 atoms): 33 s on one H100.", "r²SCAN+rVV10 single points in our DFT code, with a search for lower electronic states and Berry phases (96 atoms): 198 s on 8 vCPUs (AMD EPYC 9755).", "r²SCAN single points in our DFT code, with a search for lower electronic states and Berry phases (96 atoms): 171 s on 8 vCPUs (AMD EPYC 9755).", "PBEsol single points in our DFT code, with a search for lower electronic states and Berry phases (96 atoms): 101 s on 8 vCPUs (AMD EPYC 9755).", "LDA single points in our DFT code, with a search for lower electronic states and Berry phases (96 atoms): 76 s on 8 vCPUs (AMD EPYC 9755)."]}